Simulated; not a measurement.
{"material": "amorphous Sb₃₄Te₃₄Se₃₂", "family": "selector and phase-change alloys", "design": {"base": "Sb", "second": "Se", "second_percent": 32, "third": "Te", "third_percent": 34, "fourth": null, "fourth_percent": 0}, "nominal_atomic_percent": {"Sb": 34.0, "Se": 32.0, "Te": 34.0}, "method": "One cell of this glass, which learned potentials quenched from the melt and DFT then relaxed. One cell's values scatter about the glass's. The melts were cooled under a load, which was chosen to bring six trial glasses near their measured densities. So fast a quench leaves more disorder than a real glass has, and the composition may really crystallise or unmix. The cells were relaxed in r²SCAN+rVV10 at one k-point, without spin, first by VASP and then more tightly by our DFT code, which moved this cell's atoms by up to 0.73 Å. The density, the neighbours, the spectrum and HSE06's levels are our DFT code's, of the cells as it left them. The moduli, the formation energy and any dielectric constant are VASP's, of the cells as VASP had left them. A cell counts as relaxed if no force is over 0.15 eV/Å. A learned potential proposes how the ions follow a strain or a field, and directions in which it slides are pinned. That can leave one cell's modulus a fifth too high. The moduli are Voigt's averages, an upper bound. Neighbours are counted within 0.4 Å of the sum of their covalent radii but not across four-membered rings, and their means are over the atoms. The mean bond length averages each kind of bond's median. The formation energy is from the elements' crystals and molecules, whose runs had their own cutoff and k-meshes, with no correction. The electrons' responses are plain r²SCAN's. The spectrum is our DFT code's, of independent electrons on a 2×2×2 mesh, with the empty bands raised by HSE06's shift. Tauc's line is fitted where α is 100,000 to 400,000 per cm. The index is at 1550 nm, from that spectrum alone. The index leaves out the defects' absorption, below the Tauc gap or under 0.25 eV in r²SCAN. From that cut up to the foot of the range of Tauc's fit, or to 0.2 eV above the cut if that is higher, ε₂ is capped by a curve of Tauc's form, (1 − cut/E)², which is scaled to meet the spectrum there, so that ε₂ falls to zero with no step. That shape is a choice. The cut, and the share of ε₂ that the cap keeps, are the whole glass's. A nearly gapless cell's index can be a fifth from the others'. In plain r²SCAN this cell's gap is 0.33 eV at Γ, but 0.23 eV on the spectrum's mesh, so a gap at Γ overstates its band gap.", "check_against_measurements": {"summary": "Against measurements on chalcogenide films and glasses, this method's mean error, and its root-mean-square error in a change, were: density 3% low and 4% (32 cases, and 1 with no value); Young's modulus 14% low and 20% (32 cases); index 7% high and 11% (18 cases); dielectric constant κ 4% high and 24% (8 cases, and 2 with no value); Tauc gap 22% low and 29% (27 cases). Over amorphous materials of all sorts, they were 1% high and 2% for 50 bond lengths, and 1% high and 13% for 53 coordination numbers. Between like materials the Tauc gap did no better than predicting no change. There were too few cases to judge dielectric constant κ. No formation energy or thermal conductivity was compared. The check didn't have the cap on the spectrum, or our DFT code's relaxation, spectra and levels, so the errors with those are untested.", "properties": {"density": {"bar": "met", "least_change_taken_as_resolved": "10%"}, "Young's modulus": {"bar": "missed, with an error in a change of 20%, against a bar of 13% and 44% for predicting no change", "least_change_taken_as_resolved": "22%"}, "refractive index": {"bar": "missed, with an error in a change of 11%, against a bar of 3.5% and 22% for predicting no change", "least_change_taken_as_resolved": "13%"}, "mean bond length": {"bar": "missed, with an error in a change of 2.7% among films, against a bar of 2% and 22% for predicting no change", "least_change_taken_as_resolved": "4%"}, "mean coordination number": {"bar": "missed, with an error in a change of 13% (15% among films), against a bar of 10% and 69% for predicting no change", "least_change_taken_as_resolved": "17%"}}, "failed": {"Tauc gap, between like materials": "an error in a change of 29%, against a bar of 9% and 24% for predicting no change"}}, "atoms_in_the_cell": {"Sb": 34, "Se": 32, "Te": 34}, "density_g_per_cm3": 5.586, "youngs_modulus_gpa": null, "mean_coordination": 2.74, "mean_bond_length_angstrom": 2.781, "formation_energy_ev_per_atom": -0.082, "refractive_index": 4.17, "tauc_gap_ev": 0.786, "bulk_modulus_gpa": null, "shear_modulus_gpa": null, "hse06_gap_between_levels_at_gamma_ev": 0.552, "failures": ["It gave no response to a field. As VASP had left it, its gap in r²SCAN is under 0.25 eV, which is too narrow for a finite field."], "structure_from_the_learned_potential": {"cubic_cell_side_angstrom": 14.699, "positions_angstrom": {"Sb": [[11.337, 13.192, 14.616], [4.651, 0.372, 1.969], [1.19, 3.143, 10.778], [8.212, 5.656, 8.018], [2.289, 12.676, 6.925], [1.51, 14.388, 13.967], [3.064, 8.842, 8.412], [1.408, 7.224, 12.804], [11.99, 9.278, 2.898], [5.808, 7.972, 6.016], [11.603, 1.06, 2.929], [13.344, 13.716, 5.89], [7.368, 5.489, 2.983], [4.55, 4.486, 9.431], [7.95, 4.045, 11.586], [8.215, 2.296, 0.594], [13.294, 2.102, 13.931], [3.46, 4.474, 4.566], [7.04, 0.05, 8.883], [8.811, 12.048, 6.919], [12.512, 8.165, 11.878], [11.357, 5.394, 2.166], [9.624, 11.205, 11.193], [14.404, 10.996, 0.349], [8.228, 11.23, 1.216], [11.776, 4.375, 12.848], [6.63, 8.067, 14.021], [12.085, 4.732, 8.868], [10.686, 7.597, 5.814], [4.669, 2.685, 13.007], [0.931, 4.985, 7.1], [0.903, 6.818, 2.093], [5.924, 11.527, 12.102], [8.097, 14.516, 4.084]], "Se": [[9.248, 7.482, 3.516], [5.282, 7.361, 8.55], [4.261, 10.375, 6.771], [1.609, 8.655, 0.333], [0.529, 14.659, 7.414], [10.835, 1.053, 14.41], [11.51, 10.393, 12.88], [7.181, 12.093, 8.955], [8.935, 0.086, 7.138], [10.465, 12.235, 2.293], [11.842, 13.015, 7.949], [11.976, 1.185, 5.547], [6.857, 12.218, 5.1], [2.081, 5.476, 10.002], [7.384, 3.264, 9.036], [3.767, 7.896, 12.003], [13.688, 5.069, 11.2], [3.06, 3.438, 7.12], [14.383, 10.441, 2.945], [7.228, 14.096, 1.629], [11.513, 10.142, 5.233], [3.133, 6.909, 5.571], [12.862, 6.877, 3.844], [13.682, 13.559, 1.007], [5.614, 5.225, 11.947], [6.476, 5.301, 5.509], [2.057, 11.924, 14.675], [0.837, 4.33, 4.47], [0.165, 9.2, 11.576], [7.165, 1.712, 12.487], [13.971, 3.158, 7.841], [3.869, 2.091, 10.511]], "Te": [[1.943, 1.765, 1.828], [9.303, 2.691, 3.35], [1.072, 13.734, 11.134], [4.137, 12.441, 3.176], [0.383, 10.539, 7.017], [5.701, 3.23, 1.481], [5.276, 10.481, 14.642], [1.578, 13.044, 3.872], [5.859, 1.481, 4.795], [4.38, 14.45, 13.763], [13.303, 3.197, 2.081], [1.467, 1.1, 4.488], [7.78, 9.94, 3.834], [12.997, 1.131, 10.88], [8.441, 12.907, 13.063], [8.821, 5.017, 14.596], [12.364, 13.219, 11.682], [1.567, 3.425, 13.569], [3.464, 5.633, 1.553], [3.388, 13.138, 9.718], [1.692, 8.622, 4.116], [10.607, 2.341, 10.15], [12.859, 6.378, 14.65], [13.572, 11.533, 9.15], [5.421, 7.57, 2.295], [9.18, 8.693, 0.249], [9.799, 6.501, 10.39], [7.407, 9.223, 11.283], [4.825, 0.264, 7.067], [13.478, 7.31, 7.859], [10.247, 4.509, 6.483], [11.481, 8.737, 9.211], [3.356, 10.295, 10.926], [8.4, 8.786, 7.262]]}}, "structure_relaxed_by_dft": {"cubic_cell_side_angstrom": 14.846, "positions_angstrom": {"Sb": [[11.468, 13.359, 14.679], [4.562, 0.316, 1.594], [1.005, 3.483, 11.048], [8.35, 5.592, 8.103], [2.367, 12.874, 7.073], [1.205, 14.321, 14.124], [3.101, 8.988, 8.601], [1.446, 7.379, 12.945], [12.195, 9.216, 2.894], [5.768, 8.112, 6.167], [11.87, 1.02, 2.797], [13.552, 13.843, 5.855], [7.305, 5.674, 3.09], [4.361, 4.499, 9.421], [7.831, 4.043, 11.588], [8.35, 2.226, 0.699], [13.574, 2.186, 14.046], [3.491, 4.562, 4.598], [7.376, 14.664, 9.047], [8.924, 11.628, 7.04], [12.587, 8.203, 12.119], [11.191, 5.33, 2.051], [9.789, 11.228, 11.295], [14.639, 10.779, 0.31], [8.152, 12.015, 0.868], [11.923, 4.377, 12.931], [6.581, 8.402, 14.3], [12.193, 4.765, 8.963], [11.183, 7.506, 5.877], [4.597, 2.797, 13.069], [0.915, 5.064, 7.14], [1.035, 6.787, 2.14], [6.015, 11.771, 12.072], [8.252, 14.532, 4.705]], "Se": [[9.528, 6.935, 3.524], [5.293, 7.449, 8.676], [4.239, 10.491, 6.9], [1.789, 8.68, 0.414], [0.562, 14.835, 7.392], [11.079, 1.102, 14.548], [11.56, 10.463, 13.097], [7.276, 12.034, 9.074], [9.196, 0.056, 7.257], [10.438, 12.714, 2.177], [11.968, 13.147, 7.843], [12.18, 1.148, 5.451], [7.09, 12.192, 5.292], [2.045, 5.688, 10.071], [7.351, 3.34, 9.109], [3.811, 8.086, 12.174], [13.759, 5.394, 11.377], [2.941, 3.416, 7.245], [14.538, 10.409, 2.942], [7.101, 14.277, 1.888], [11.59, 10.114, 5.208], [3.132, 6.949, 5.712], [12.97, 6.885, 3.918], [13.847, 13.439, 0.942], [5.556, 5.236, 12.057], [6.479, 5.474, 5.581], [2.047, 11.945, 14.773], [0.863, 4.387, 4.502], [0.086, 9.333, 11.831], [7.013, 1.764, 12.548], [14.094, 3.243, 7.932], [3.59, 2.21, 10.662]], "Te": [[1.94, 1.666, 1.865], [9.542, 2.579, 3.325], [0.793, 13.498, 11.238], [4.276, 12.871, 3.295], [0.469, 10.686, 7.077], [5.74, 2.984, 1.533], [5.353, 10.908, 14.72], [1.614, 13.127, 3.823], [6.163, 1.52, 5.219], [4.211, 14.568, 13.665], [13.633, 3.161, 1.904], [1.48, 0.975, 4.546], [7.983, 9.967, 2.991], [13.436, 0.935, 10.696], [8.627, 13.305, 12.773], [8.947, 4.964, 0.086], [12.559, 13.358, 11.714], [1.491, 3.731, 13.793], [3.676, 5.805, 1.814], [3.351, 13.294, 9.828], [1.607, 8.594, 4.247], [11.043, 2.552, 10.652], [12.814, 6.724, 0.068], [13.583, 11.594, 9.09], [5.64, 8.059, 2.504], [9.121, 9.061, 0.542], [9.889, 6.599, 10.424], [7.521, 9.369, 11.549], [5.067, 0.287, 7.398], [13.496, 7.465, 7.881], [10.407, 4.379, 6.627], [11.583, 8.936, 9.312], [3.422, 10.508, 11.086], [8.502, 8.826, 7.124]]}}, "structure_as_vasp_had_left_it": {"cubic_cell_side_angstrom": 14.825, "positions_angstrom": {"Sb": [[11.537, 13.362, 14.631], [4.558, 0.372, 1.858], [1.102, 3.394, 11.114], [8.263, 5.707, 8.143], [2.297, 12.812, 7.068], [1.362, 14.304, 14.039], [3.121, 8.966, 8.609], [1.438, 7.347, 12.872], [12.171, 9.335, 2.906], [5.771, 8.062, 6.131], [11.848, 0.997, 2.874], [13.47, 13.778, 5.912], [7.332, 5.618, 3.083], [4.482, 4.488, 9.516], [7.993, 4.036, 11.624], [8.371, 2.219, 0.689], [13.55, 2.248, 14.137], [3.467, 4.514, 4.687], [7.226, 14.606, 8.864], [8.967, 11.757, 6.916], [12.636, 8.27, 11.985], [11.279, 5.31, 2.214], [9.794, 11.18, 11.251], [14.607, 10.823, 0.297], [8.284, 11.847, 0.836], [11.933, 4.481, 13.071], [6.53, 8.35, 14.253], [12.075, 4.731, 8.979], [11.06, 7.549, 5.846], [4.693, 2.807, 13.129], [0.903, 5.078, 7.237], [1.003, 6.759, 2.197], [6.042, 11.815, 12.066], [8.133, 14.396, 4.314]], "Se": [[9.514, 6.999, 3.546], [5.347, 7.466, 8.672], [4.191, 10.435, 6.826], [1.711, 8.624, 0.388], [0.48, 14.747, 7.493], [11.089, 1.115, 14.571], [11.543, 10.429, 13.08], [7.257, 11.98, 8.929], [9.044, 14.755, 7.047], [10.529, 12.586, 2.151], [11.925, 13.118, 7.955], [12.09, 1.101, 5.529], [7.053, 12.037, 5.128], [2.103, 5.615, 10.14], [7.412, 3.339, 9.156], [3.817, 8.102, 12.152], [13.744, 5.264, 11.347], [2.938, 3.433, 7.271], [14.577, 10.428, 2.937], [7.063, 14.105, 1.726], [11.584, 10.21, 5.212], [3.164, 6.955, 5.722], [12.996, 6.967, 3.852], [13.882, 13.457, 0.948], [5.627, 5.231, 12.043], [6.477, 5.412, 5.581], [2.072, 11.873, 14.663], [0.836, 4.461, 4.575], [0.153, 9.364, 11.711], [7.106, 1.763, 12.594], [14.031, 3.254, 7.934], [3.699, 2.185, 10.701]], "Te": [[1.976, 1.78, 2.007], [9.492, 2.527, 3.383], [0.905, 13.754, 11.17], [4.121, 12.666, 3.226], [0.402, 10.591, 7.135], [5.793, 3.072, 1.511], [5.42, 10.914, 14.714], [1.513, 13.166, 3.846], [5.943, 1.357, 4.878], [4.303, 14.587, 13.812], [13.597, 3.167, 2.081], [1.461, 1.018, 4.657], [7.948, 10.008, 3.023], [13.082, 1.323, 10.886], [8.692, 13.302, 12.685], [9.02, 4.937, 0.124], [12.665, 13.566, 11.722], [1.576, 3.766, 13.853], [3.648, 5.754, 1.802], [3.448, 13.309, 9.759], [1.676, 8.629, 4.225], [10.578, 2.329, 10.107], [12.755, 6.549, 0.03], [13.566, 11.554, 9.168], [5.532, 7.929, 2.435], [9.076, 8.907, 0.546], [9.826, 6.641, 10.462], [7.507, 9.388, 11.496], [4.92, 0.178, 7.173], [13.458, 7.403, 7.885], [10.313, 4.542, 6.589], [11.568, 8.932, 9.295], [3.456, 10.542, 11.05], [8.568, 8.809, 7.112]]}}, "notes_on_the_results": {"why_null": "Values of youngs_modulus_gpa, bulk_modulus_gpa and shear_modulus_gpa that aren't known to be sound are left out."}, "run_times": ["melt and quench on a learned NEP in LAMMPS, and an anneal on PET-MAD-S 1.6, 6 runs (100 atoms): 922 to 1,034 s each on 4 vCPUs (AMD EPYC).", "r²SCAN+rVV10 relaxation in our DFT code, 5 runs (100 atoms): 93 to 376 s each on 8 vCPUs (AMD EPYC).", "r²SCAN optical spectrum and HSE06 levels in our DFT code, 5 runs (100 atoms): 124 to 180 s each on 16 vCPUs (AMD EPYC)."]}